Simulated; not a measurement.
{"formula": "KBeF3", "space_group": "P2_12_12_1", "property": "refractive index and optical absorption", "method": {"name": "r²SCAN by independent particles, moved to HSE06's gap, without excitons, local fields, phonons or spin–orbit coupling", "program": "dft", "known_error": "In our tests on 54 crystals with direct gaps over 1.2 eV, it missed the refractive index measured below the gap by 3% on average, while Abbe numbers were about a quarter too high, and absorption near the edge was often only half the measured."}, "notes": ["The onsets rest on HSE06's gap, which is too narrow in such halides, and leave out excitons, which lower a real edge and so take back part of that error. In our tests on five, that gap lay from 1.5 eV under the measured edge of absorption to 0.3 above it.", "The remaining notes are on the crystal's structure and ground state.", "The gap of a halide in r²SCAN is typically 25 to 35% too narrow, by our tests."], "structure": {"cell": {"a": 4.463, "b": 5.442, "c": 11.956}, "sites": [["K", "4a", 0.2252, 0.1843, 0.3593], ["Be", "4a", 0.1607, 0.7976, 0.5711], ["F", "4a", 0.1892, 0.2834, 0.9558], ["F", "4a", 0.2318, 0.6146, 0.6621], ["F", "4a", 0.2346, 0.0641, 0.5939]], "relaxed_in": "r²SCAN", "starting_structure": "a calculated one from the Materials Project"}, "values": {"refractive_index_at_long_wavelengths": 1.34, "electronic_permittivity": 1.8, "refractive_index_at_589_nm": 1.35, "birefringence_at_long_wavelengths": 0.002, "birefringence_at_589_nm": 0.002, "abbe_number": 130, "onset_of_direct_absorption_at_1_per_μm_eV": 9.72, "onset_above_band_gap_eV": 0.32, "onset_of_direct_absorption_at_10_per_μm_eV": 10.4, "direct_absorption_at_589_nm_per_μm": 0, "efficiency_of_an_ideal_solar_cell_0.5_μm_thick_by_direct_absorption_percent": 0.0}, "ground_state": {"method": "r²SCAN", "program": "dft", "energy_above_hull_meV_per_atom": 0, "magnetic_order": "none"}, "notes_on_the_results": {"notes": ["Every transition is moved up by 1.37 eV, which makes the least direct gap 9.43 eV, as in HSE06. The band gap in HSE06 is 9.40 eV, and without phonons nothing is absorbed between the two.", "The transition across r²SCAN's least direct gap, at Γ, is weak: its Kane energy 2|p|²/m is 0.37 eV, as a mean over polarisations (0.00 along a, 1.1 along b and 0.00 along c). The first transition at that point whose mean Kane energy is 1 eV or more lies 0.29 eV higher.", "Some polarisation reaches 1 per μm at 9.52 eV, and at 9.86 eV all of them do, a spread of 0.34 eV. By axis, it is first reached at 9.72 eV along a, 9.52 eV along b and 9.86 eV along c.", "Up to 16 eV, the mean ε₂, smoothed by 0.1 eV, has peaks of 1.1 at 13.8 eV and 1.2 at 14.7 eV."]}, "run_times": {"this_property": ["HSE06 single point with band energies (20 atoms, 30 k-points, bands at 7 k-points): 18 s on 16 vCPUs (AMD EPYC).", "r²SCAN single point with independent-particle optics (20 atoms, 60 k-points, 30-point k-mesh for the optics, 139 bands, k·p interpolation between the k-points): 50 s on 4 vCPUs (AMD EPYC).", "r²SCAN single point with independent-particle optics (20 atoms, 60 k-points, 1 k-point for the optics, 50 empty bands): 26 s on 4 vCPUs (AMD EPYC).", "Together these used 9.9 vCPU-minutes."]}}